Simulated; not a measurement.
{"formula": "La3Si2O8Cl", "space_group": "C2/c", "property": "barrier to an ion's migration", "of": {"ion": "Cl", "charge": -1, "mechanism": "vacancy", "path": "the easiest"}, "method": {"name": "HSE06 in a supercell, on paths from nudged elastic bands in the learned potential PET-MAD", "program": "The DFT code, with UPET 0.3.1 and ASE 3.30 for the paths", "known_error": "In our tests on 21 barriers of charged defects in insulators, nearly all of them vacancies, HSE06 missed the measured one by 0.16 eV on average and was too low in 17, where r²SCAN missed by 0.13 eV."}, "notes": ["The barrier is the least energy, above the lowest form of one isolated vacancy, at which the hops that were found join into an endless path. The energy to make the vacancy, its binding to other defects, and zero-point motion are left out.", "The potential's own figures and the size corrections come from structures that the learned potential PET-MAD relaxed and DFT didn't. The potential was trained on r²SCAN, and has no notion of charge.", "Each energy has its own size correction, for the strain between the defect and its periodic copies, which the potential finds in a cell of 252 atoms. By a sum over point charges, the charge's interaction with its copies makes the barrier too high by about 0.7 eV divided by the static permittivity, which wasn't calculated.", "HSE06 samples the supercell's whole zone with one special k-point.", "The search follows a limited number of forms and hops, and can miss a lower path.", "Fixed settings of the search for hops, unless a run says otherwise: BFGS relaxes the defect's forms to 0.015 eV/Å or for 150 steps, whichever comes first. Each hop is first relaxed halfway along, in up to 5 of the roomiest ways past the atoms in between. Only hops that may bear on a barrier, and a few more, get a band, by one of those ways. Another way gets one only if its middle lies below that band's top, so a lower way can be missed. A band starts with 5 to 9 images between its ends, and has springs of 1 eV/Å² and the improved tangent. FIRE moves it to 0.3 eV/Å or for 25 steps, and then, with its top image climbing and looser limits for the others, to 0.04 eV/Å or for 80 steps. A band that passes a resting place is split there. A top image that hasn't settled is then moved on its own, by BFGS. A hop is given up if its ends relax to other places, if over 0.12 eV/Å is left on its top image, or if an atom jumps over 2.2 Å between images. In a larger cell BFGS relaxes each form and saddle to 0.01 eV/Å or for 110 steps, with a saddle kept from moving along its unstable mode, or along its band if none is found. It counts as lost there if its fastest atom's distance to one of its 4 nearest neighbours changes by over 0.3 Å. Any band still running 120 minutes into the search is stopped, and so is any relaxation at 180 minutes.", "Fixed settings of the denser bands in PET-MAD: up to 12 hops that still have no saddle, and may decide the easiest path or the barrier that was asked for, get such bands from two starts, and keep the lower. Those have 7 to 35 images between their ends, whatever number the run has set, and springs of 5 eV/Å². FIRE moves them whole for up to 250 steps, and only then do their top images climb, by BFGS. They are given up 220 minutes into the search, and in this potential the search's other two limits on time are 180 minutes longer than usual.", "Fixed settings of DFT's correction of a hop: it takes up to 10 quasi-Newton steps, which start from the potential's force constants and move no atom over 0.2 Å. They end once the next is predicted to change the energy by under 0.02 eV, or 0.06 after the last that is allowed, and that change is added. A saddle whose first forces reach 0.15 eV/Å (rms) is also tested by a step off it, if any step is left. HSE06 takes its own such steps after the semilocal functional's, from that one's geometry and force constants wherever it has settled the cell.", "The remaining notes are on the crystal's structure and ground state.", "The gap in r²SCAN is typically 20 to 30% too narrow, by our tests."], "caution": "Some of these results are doubtful; see the notes after them.", "structure": {"cell": {"a": 14.547, "b": 6.53, "c": 8.855, "beta": 98.39}, "sites": [["La", "4e", 0, 0.0676, 0.25], ["La", "8f", 0.1849, 0.3963, 0.67], ["Si", "8f", 0.1583, 0.0557, 0.0265], ["O", "8f", 0.0789, 0.1209, 0.5323], ["O", "8f", 0.145, 0.2354, 0.1467], ["O", "8f", 0.1545, 0.1175, 0.8486], ["O", "8f", 0.2412, 0.4435, 0.4187], ["Cl", "4e", 0, 0.5257, 0.25]], "relaxed_in": "r²SCAN", "starting_structure": "a measured one from the Crystallography Open Database"}, "values": {"barrier_eV": 0.88, "path_crosses_the_crystal": "along c", "hops_calculated_in_DFT": [{"between": "two Cl sites", "length_Å": 4.44, "direction": "in the bc plane", "saddle_above_the_lowest_form_eV": 0.88}], "neighbours_of_the_moving_ion": {"at_the_limiting_saddle": "4 O at 2.86 to 3.02 Å and 2 La at 2.91 Å", "nearest_other_atom_there": "O at 3.60 Å", "nearest_O_there_had_they_not_moved": "2.73 to 2.89 Å", "nearest_O_when_it_is_on_its_lattice_site": "6 at 3.07 to 3.32 Å"}, "size_correction_in_the_barrier_eV": 0.05, "by_the_learned_potential_alone": {"barrier_eV": 0.85, "energies_along_the_limiting_hop_without_size_correction_eV": [0.0, 0.04, 0.15, 0.38, 0.67, 0.8, 0.7, 0.4, 0.14, 0.04, 0.0], "limiting_hop_bows_by_Å": 0.3}}, "ground_state": {"method": "r²SCAN", "program": "dft", "energy_above_hull_meV_per_atom": 0, "magnetic_order": "none"}, "notes_on_the_results": {"notes": ["The supercell has 84 atoms and repeats every 8.9 Å, with the crystal's lattice held. The vacancy is made by removing Cl⁻, against a uniform background charge, so no polaron goes with it. The lattice is r²SCAN's, and HSE06's own could give another barrier. The potential has no notion of charge, so its own energies may be those of another charge.", "For comparison, r²SCAN by the DFT code puts the limiting saddle 0.89 eV above the same form of the vacancy, with the same correction for the cell's size, where HSE06 has 0.88.", "On the vacancy and the saddle as r²SCAN had relaxed them, HSE06 found forces of 0.06 and 0.06 eV/Å (rms), for which the change from relaxing, under 0.02 eV, was only estimated.", "In the supercell the potential has 0.80 eV for the saddle that limits its own easiest path, and on the same structures, with no atom moved, a second potential, PET-OMat, has 0.85 eV."]}, "run_times": {"this_property": ["HSE06 single point, 3 runs: from 12 s (28 atoms, 9 k-points) to 61 s (83 atoms, 1 k-point, charged cell) on 16 vCPUs (AMD EPYC), summing to 2.0 min.", "r²SCAN single point, 5 runs: from 9 s (28 atoms, 9 k-points) to 34 s (83 atoms, 1 k-point, charged cell) on 4 vCPUs (AMD EPYC), summing to 2.0 min.", "The learned potential PET-MAD, relaxations and nudged elastic bands for a vacancy's hops, then single points of the smaller cell in PET-OMat (83 atoms, at least 1 path, minima and saddles relaxed again with 251 atoms): 4.0 min on 16 vCPUs (AMD EPYC).", "The learned potential PET-MAD, finite-difference Hessian to precondition DFT's steps, 2 runs (83 atoms): 69 to 73 s each on 4 vCPUs (Intel Xeon).", "Together these used 1.9 vCPU-hours."]}}